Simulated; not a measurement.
{"formula": "Ca2NiPt3Ga4", "space_group": "P-4m2", "property": "relaxed structure and formation energy", "method": {"name": "r²SCAN", "program": "our DFT code", "known_error": "On magnetic metals in our tests, it missed measured formation enthalpies by 0.08 eV per atom and volumes by 2% on average. Its competing phases and elements may have used any of our builds. Put on one zero, their energies agreed within 0.13 meV per atom in nine of ten, but about one magnetic run in fifty ended in another state."}, "notes": ["A learned potential took the relaxation's first steps, and DFT finished it. No distortion of lower symmetry was looked for, except any that an order of spins or orbitals brings, so the crystal may be unstable against one.", "The values with spin–orbit coupling rest on a further run, with no atom moved and the spins started along c. All the others leave it out. In our tests on six compounds, our DFT code and VASP differed by 0.01 eV per atom on average in the coupling's effect on the formation energy.", "The hull is built from a list of measured and predicted phases of these elements, in the same method. Most of those were relaxed by a learned potential and then loosely by DFT, which in a few left the potential's cell as it was.", "In our tests the cohesive energies of 22 transition metals missed by 0.4 eV per atom on average, and a compound carries its elements' errors in proportion.", "The states at the Fermi level are averaged over about 0.1 eV.", "A label such as Pt1 counts that element's sites, in the structure's order.", "The formation energy is relative to fcc Ca, ferromagnetic fcc Ni, fcc Pt and α-Ga.", "Our list of phases has no other structure of this formula, so none was compared."], "caution": "Some of these results are doubtful; see the notes after them.", "structure": {"cell": {"a": 4.159, "c": 10.528}, "sites": [["Ca", "2g", 0, 0.5, 0.2447], ["Ni", "1a", 0, 0, 0], ["Pt", "1b", 0.5, 0.5, 0], ["Pt", "2g", 0, 0.5, 0.6384], ["Ga", "1c", 0.5, 0.5, 0.5], ["Ga", "1d", 0, 0, 0.5], ["Ga", "2g", 0, 0.5, 0.8752]], "relaxed_in": "r²SCAN", "before_relaxation": {"source": "a calculated one from the Alexandria database", "space_group": "P-4m2", "cell": {"a": 4.272, "c": 10.343}, "sites": [["Ca", "2g", 0, 0.5, 0.243], ["Ni", "1a", 0, 0, 0], ["Pt", "1b", 0.5, 0.5, 0], ["Pt", "2g", 0, 0.5, 0.6366], ["Ga", "1c", 0.5, 0.5, 0.5], ["Ga", "1d", 0, 0, 0.5], ["Ga", "2g", 0, 0.5, 0.8781]]}}, "values": {"formation_energy_eV_per_atom": -0.837, "energy_above_hull_meV_per_atom": 17, "cohesive_energy_eV_per_atom": 4.56, "band_gap_eV": 0.0, "states_at_fermi_level_per_eV_per_atom": 0.45, "unenhanced_sommerfeld_coefficient_mJ_per_K2_per_mol_of_atoms": 1.06, "density_g_per_cm3": 9.14, "volume_Å3_per_atom": 18.21, "magnetic_order": "ferromagnetic", "kind_of_order_is_decided_in_this_method": false, "net_moment_μB_per_formula_unit": 0.34, "formation_energy_with_spin_orbit_eV_per_atom": -0.821, "band_gap_with_spin_orbit_eV": 0.0, "states_at_fermi_level_with_spin_orbit_per_eV_per_atom": 0.44, "dimensions_of_bonding": 3, "is_polar": false, "nearest_neighbours_Å": {"Ni–Ga": 2.46, "Pt–Ga": 2.46, "Ca–Pt": 3.19}, "neighbours": {"Ca": "6 Pt (4 at 3.19 and 2 at 3.31 Å), 8 Ga (4 at 3.20 and 4 at 3.40 Å) and 2 Ni at 3.31 Å", "Ni": "4 Ga at 2.46 Å, 4 Pt at 2.94 Å and 4 Ca at 3.31 Å [distorted cuboctahedron]", "Pt1": "4 Ga at 2.46 Å, 4 Ni at 2.94 Å and 4 Ca at 3.31 Å [distorted cuboctahedron]", "Pt2": "5 Ga (1 at 2.49 and 4 at 2.54 Å) and 4 Ca at 3.19 Å", "Ga1 and Ga2": "4 Pt at 2.54 Å, 4 Ga at 2.94 Å and 4 Ca at 3.40 Å [distorted cuboctahedron]", "Ga3": "2 Ni at 2.46 Å, 3 Pt (2 at 2.46 and 1 at 2.49 Å) and 4 Ca at 3.20 Å"}, "lowest_mixture_of_other_formulas": [{"formula": "CaPt2Ga2", "space_group": "P4/nmm", "share_of_atoms": 0.5, "formation_energy_eV_per_atom": -0.955, "structure_is_from": "OQMD"}, {"formula": "CaPtGa", "space_group": "Pnma", "share_of_atoms": 0.3, "formation_energy_eV_per_atom": -0.989, "structure_is_from": "the Materials Project"}, {"formula": "NiGa", "space_group": "P6/mmm", "share_of_atoms": 0.2, "formation_energy_eV_per_atom": -0.402, "structure_is_by_analogy": true}], "energy_above_that_mixture_meV_per_atom": 17}, "notes_on_the_results": {"notes": ["The NiGa in the mixture lies 41 meV per atom below a measured form, which is in space group Pm-3m (COD 1523760).", "The magnetic order is undecided, since the lowest states are too close to rank with confidence. DFT often gives a metal weak moments that the real one lacks, so this one's may not be real."]}, "run_times": {"relaxation_and_ground_state": ["The learned potential PET-OMat, first guess at the structure, which DFT may not use (10 atoms): 18 s on 4 vCPUs (AMD EPYC).", "Our DFT code, r²SCAN single point, 6 runs (10 atoms): from 14 s (64 k-points, spin-polarised) to 31 s (256 k-points, spin-polarised, light settings) on 4 vCPUs (AMD EPYC), summing to 2.3 min.", "Our DFT code, r²SCAN single point, 7 runs (spin-polarised): from 19 s (10 atoms, 486 k-points) to 1.7 min (40 atoms, 50 k-points, light settings) on 16 vCPUs (AMD EPYC), summing to 4.2 min.", "Our DFT code, r²SCAN relaxation, 3 runs (10 atoms, spin-polarised): from 21 s (196 k-points, 6 steps) to 27 s (486 k-points, 4 steps) on 16 vCPUs (AMD EPYC), summing to 70 s.", "Our DFT code, r²SCAN single point, 2 runs (20 atoms, spin-polarised, light settings): 55 s (108 k-points) and 66 s (128 k-points) on 16 vCPUs (AMD EPYC).", "Our DFT code, r²SCAN single point with band energies (10 atoms, 576 k-points, bands at 126 k-points, spin-polarised): 41 s on 16 vCPUs (AMD EPYC).", "Our DFT code, r²SCAN single point with density of states (10 atoms, 147 k-points, 1,176-point k-mesh for the density of states, spin-polarised): 26 s on 16 vCPUs (AMD EPYC).", "Our DFT code, r²SCAN+SOC single point with density of states (10 atoms, 147 k-points, 1,176-point k-mesh for the density of states): 54 s on 16 vCPUs (AMD EPYC).", "Together these used 2.7 vCPU-hours."]}}